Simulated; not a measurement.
{"material": "Ag(001) on NiSi₂(110) (fluorite structure)", "family": "metal films on silicides and a germanide", "design": {"metal": "Ag(001)", "substrate": "NiSi2(110)"}, "interface": "Ag(001) on NiSi₂(110) (fluorite structure)", "metal_structure": "fcc", "model": "A clean film on a clean face, at 0 K. It is strained to a common cell with at least six of its atoms to a layer, and never to a smaller one or a multiple of that, even where the two lattices match, so it usually meets the face at many different sites. The work of adhesion is the work to part them, or twice the metal's surface energy if that is less. The contact angle follows from it by the Young–Dupré equation.", "method": "r²SCAN+rVV10 with PAW at 450 eV, in the DFT code. The learned potential PET-MAD searched for the face's reconstruction and the film's placing, and DFT relaxed the lowest that it found, with the ceramic's lower half held and the film's outer layers rigid. There is no dipole correction. Each material's crystal and surface energy, and an insulator's band edges, were calculated once beforehand, and aren't among this design's timed runs.", "check_against_measurements": {"summary": "No measurement of wetting was found for these crystals, so the values are unchecked. On insulating oxides and halides, the same method's changes were 0.73 J/m² off, against 0.84 for predicting none.", "properties": {}}, "work_of_adhesion_J_per_m2": 2.02, "work_to_part_J_per_m2": 2.02, "work_to_part_before_sides_relax_J_per_m2": 2.13, "work_to_part_by_PET_MAD_J_per_m2": 1.57, "given_back_as_sides_relax_J_per_m2": {"film": 0.04, "ceramic": 0.06}, "contact_angle_degrees": 56, "metal_surface_energy_J_per_m2": 1.29, "ceramic_surface_energy_mean_of_both_faces_J_per_m2": 1.48, "first_layer_above_highest_ceramic_atom_angstrom": 2.11, "first_layer_to_nearest_ceramic_atom": {"Ag–Ni": {"least_angstrom": 2.55, "mean_angstrom": 2.94, "film_atoms": 12, "film_atoms_near_the_least": 8, "near_means_within_angstrom": 0.35}, "Ag–Si": {"least_angstrom": 2.47, "mean_angstrom": 2.62, "film_atoms": 12, "film_atoms_near_the_least": 10, "near_means_within_angstrom": 0.35}}, "in_the_top_angstrom_of_a_cell_of_the_bare_face": "2 Si and 1 Ni", "area_angstrom2": 102.2, "film_principal_strains": [0.0429, -0.0167], "angle_as_laid_between_film_shortest_in_plane_bond_and_face_shortest_repeat_degrees": 27.9, "k_mesh": [4, 2, 1], "crystals": ["NiSi₂ is indexed in Fm-3m, with a = 5.376 Å, as DFT relaxed it. It started from the Crystallography Open Database's entry 1537763, which PET-MAD relaxed first."], "structure_relaxed_by_PET_MAD": {"cell_angstrom": [[3.802, 5.376, 0.0], [-11.405, 10.752, 0.0], [0.0, 0.0, 27.092]], "elements": ["Ni", "Ni", "Ni", "Ni", "Ni", "Si", "Si", "Si", "Si", "Si", "Si", "Si", "Si", "Si", "Si", "Ni", "Ni", "Ni", "Ni", "Ni", "Si", "Si", "Si", "Si", "Si", "Si", "Si", "Si", "Si", "Si", "Ni", "Ni", "Ni", "Ni", "Ni", "Si", "Si", "Si", "Si", "Si", "Si", "Si", "Si", "Si", "Si", "Ni", "Ni", "Ni", "Ni", "Ni", "Si", "Si", "Si", "Si", "Si", "Si", "Si", "Si", "Si", "Si", "Ni", "Ni", "Ni", "Ni", "Ni", "Si", "Si", "Si", "Si", "Si", "Si", "Si", "Si", "Si", "Si", "Ag", "Ag", "Ag", "Ag", "Ag", "Ag", "Ag", "Ag", "Ag", "Ag", "Ag", "Ag", "Ag", "Ag", "Ag", "Ag", "Ag", "Ag", "Ag", "Ag", "Ag", "Ag", "Ag", "Ag", "Ag", "Ag", "Ag", "Ag", "Ag", "Ag", "Ag", "Ag", "Ag", "Ag", "Ag", "Ag", "Ag", "Ag", "Ag", "Ag", "Ag", "Ag", "Ag", "Ag", "Ag", "Ag", "Ag", "Ag"], "positions_angstrom": [[-5.705, 13.44, 5.594], [-1.903, 8.063, 5.594], [-5.705, 8.063, 5.594], [1.898, 2.687, 5.594], [-1.903, 2.687, 5.594], [-7.606, 12.011, 5.5], [-3.804, 6.635, 5.5], [-3.804, 12.011, 5.5], [-0.002, 1.258, 5.5], [-0.002, 6.635, 5.5], [-7.606, 14.868, 5.5], [-3.804, 9.492, 5.5], [-7.606, 9.492, 5.5], [-0.002, 4.116, 5.5], [-3.804, 4.116, 5.5], [-7.602, 10.752, 7.509], [-3.801, 5.376, 7.509], [-3.801, 10.752, 7.509], [-11.404, 10.752, 7.509], [0.001, 5.376, 7.509], [-9.504, 9.407, 7.402], [-1.9, 9.407, 7.402], [-5.702, 9.407, 7.402], [1.901, 4.031, 7.402], [-1.9, 4.031, 7.402], [-5.702, 12.097, 7.402], [-1.901, 6.721, 7.402], [-5.702, 6.721, 7.402], [-9.504, 12.097, 7.402], [1.901, 6.721, 7.402], [-5.702, 13.44, 9.35], [-1.901, 8.064, 9.35], [-5.702, 8.064, 9.35], [1.901, 2.688, 9.35], [-1.901, 2.688, 9.35], [-7.603, 12.096, 9.35], [-3.802, 6.72, 9.35], [-3.802, 12.096, 9.35], [-0.0, 1.344, 9.35], [0.0, 6.72, 9.35], [-7.603, 14.785, 9.35], [-3.802, 9.408, 9.35], [-7.603, 9.408, 9.35], [-0.0, 4.032, 9.35], [-3.802, 4.032, 9.35], [-7.622, 10.749, 11.224], [-3.806, 5.377, 11.234], [-3.79, 10.758, 11.215], [3.81, 5.37, 11.236], [-0.004, 5.381, 11.234], [-9.512, 9.405, 11.258], [-1.904, 9.392, 11.297], [-5.704, 9.428, 11.243], [1.915, 4.029, 11.284], [-1.907, 4.035, 11.27], [-5.708, 12.082, 11.254], [-1.919, 6.726, 11.287], [-5.69, 6.71, 11.241], [-9.498, 12.114, 11.302], [1.906, 6.718, 11.274], [-5.707, 13.408, 13.045], [-1.936, 8.054, 13.138], [-5.69, 8.079, 13.011], [-9.473, 13.466, 13.137], [-1.903, 2.692, 13.085], [-7.568, 12.033, 13.191], [-3.844, 6.669, 13.283], [-3.764, 12.122, 13.125], [-0.006, 1.377, 13.11], [-0.023, 6.685, 13.18], [-7.556, 14.848, 13.294], [-3.839, 9.461, 13.149], [-7.624, 9.369, 13.138], [0.022, 4.066, 13.164], [-3.801, 4.007, 13.129], [0.636, 7.517, 15.475], [-1.914, 6.258, 15.218], [-4.448, 4.901, 15.372], [-3.175, 8.934, 15.5], [-5.749, 7.492, 15.501], [-4.51, 11.564, 15.412], [-7.001, 10.245, 15.381], [-5.741, 14.314, 15.458], [-8.285, 12.851, 15.51], [-10.822, 11.512, 15.424], [-9.555, 15.468, 15.138], [-0.733, 3.491, 15.484], [-1.31, 1.444, 17.497], [-0.038, 5.507, 17.432], [-2.581, 4.204, 17.495], [-1.284, 8.204, 17.498], [-3.804, 6.856, 17.493], [-2.555, 10.899, 17.515], [-5.119, 9.564, 17.49], [-7.649, 8.213, 17.501], [-6.368, 12.223, 17.502], [-8.926, 10.88, 17.522], [-7.68, 14.924, 17.488], [-10.2, 13.583, 17.5], [0.594, 7.531, 19.555], [-1.941, 6.187, 19.555], [-4.475, 4.843, 19.555], [-3.208, 8.875, 19.555], [-5.742, 7.531, 19.555], [-4.475, 11.564, 19.555], [-7.01, 10.219, 19.555], [-5.742, 14.252, 19.555], [-8.277, 12.908, 19.555], [-10.811, 11.564, 19.555], [-9.544, 15.596, 19.555], [-0.674, 3.499, 19.555], [-1.307, 1.483, 21.592], [-0.04, 5.515, 21.592], [-2.574, 4.171, 21.592], [-1.307, 8.203, 21.592], [-3.842, 6.859, 21.592], [-2.574, 10.891, 21.592], [-5.109, 9.547, 21.592], [-7.643, 8.203, 21.592], [-6.376, 12.236, 21.592], [-8.91, 10.891, 21.592], [-7.643, 14.924, 21.592], [-10.178, 13.58, 21.592]]}, "structure_relaxed_by_DFT": {"cell_angstrom": [[3.802, 5.376, 0.0], [-11.405, 10.752, 0.0], [0.0, 0.0, 27.092]], "elements": ["Ni", "Ni", "Ni", "Ni", "Ni", "Si", "Si", "Si", "Si", "Si", "Si", "Si", "Si", "Si", "Si", "Ni", "Ni", "Ni", "Ni", "Ni", "Si", "Si", "Si", "Si", "Si", "Si", "Si", "Si", "Si", "Si", "Ni", "Ni", "Ni", "Ni", "Ni", "Si", "Si", "Si", "Si", "Si", "Si", "Si", "Si", "Si", "Si", "Ni", "Ni", "Ni", "Ni", "Ni", "Si", "Si", "Si", "Si", "Si", "Si", "Si", "Si", "Si", "Si", "Ni", "Ni", "Ni", "Ni", "Ni", "Si", "Si", "Si", "Si", "Si", "Si", "Si", "Si", "Si", "Si", "Ag", "Ag", "Ag", "Ag", "Ag", "Ag", "Ag", "Ag", "Ag", "Ag", "Ag", "Ag", "Ag", "Ag", "Ag", "Ag", "Ag", "Ag", "Ag", "Ag", "Ag", "Ag", "Ag", "Ag", "Ag", "Ag", "Ag", "Ag", "Ag", "Ag", "Ag", "Ag", "Ag", "Ag", "Ag", "Ag", "Ag", "Ag", "Ag", "Ag", "Ag", "Ag", "Ag", "Ag", "Ag", "Ag", "Ag", "Ag"], "positions_angstrom": [[-5.705, 13.44, 5.594], [-1.903, 8.063, 5.594], [-5.705, 8.063, 5.594], [1.898, 2.687, 5.594], [-1.903, 2.687, 5.594], [-7.606, 12.011, 5.5], [-3.804, 6.635, 5.5], [-3.804, 12.011, 5.5], [-0.002, 1.258, 5.5], [-0.002, 6.635, 5.5], [-7.606, 14.868, 5.5], [-3.804, 9.492, 5.5], [-7.606, 9.492, 5.5], [-0.002, 4.116, 5.5], [-3.804, 4.116, 5.5], [-7.602, 10.752, 7.509], [-3.801, 5.376, 7.509], [-3.801, 10.752, 7.509], [-11.404, 10.752, 7.509], [0.001, 5.376, 7.509], [-9.504, 9.407, 7.402], [-1.9, 9.407, 7.402], [-5.702, 9.407, 7.402], [1.901, 4.031, 7.402], [-1.9, 4.031, 7.402], [-5.702, 12.097, 7.402], [-1.901, 6.721, 7.402], [-5.702, 6.721, 7.402], [-9.504, 12.097, 7.402], [1.901, 6.721, 7.402], [-5.702, 13.44, 9.35], [-1.901, 8.064, 9.35], [-5.702, 8.064, 9.35], [1.901, 2.688, 9.35], [-1.901, 2.688, 9.35], [-7.603, 12.096, 9.35], [-3.802, 6.72, 9.35], [-3.802, 12.096, 9.35], [0.0, 1.344, 9.35], [0.0, 6.72, 9.35], [-7.603, 14.785, 9.35], [-3.802, 9.408, 9.35], [-7.603, 9.408, 9.35], [0.0, 4.032, 9.35], [-3.802, 4.032, 9.35], [-7.622, 10.748, 11.219], [-3.804, 5.373, 11.227], [-3.788, 10.757, 11.212], [3.811, 5.372, 11.228], [-0.002, 5.379, 11.217], [-9.514, 9.407, 11.239], [-1.904, 9.39, 11.276], [-5.703, 9.428, 11.23], [1.917, 4.031, 11.259], [-1.903, 4.036, 11.252], [-5.709, 12.081, 11.24], [-1.917, 6.722, 11.262], [-5.687, 6.706, 11.224], [-9.496, 12.113, 11.277], [1.903, 6.716, 11.255], [-5.711, 13.416, 13.02], [-1.92, 8.037, 13.101], [-5.686, 8.07, 12.988], [-9.486, 13.476, 13.098], [-1.901, 2.691, 13.054], [-7.582, 12.046, 13.16], [-3.836, 6.666, 13.257], [-3.774, 12.125, 13.106], [-0.001, 1.374, 13.088], [-0.011, 6.674, 13.155], [-7.568, 14.844, 13.272], [-3.826, 9.439, 13.118], [-7.615, 9.364, 13.117], [0.014, 4.073, 13.138], [-3.805, 4.003, 13.108], [0.632, 7.522, 15.447], [-1.91, 6.26, 15.214], [-4.456, 4.912, 15.344], [-3.155, 8.923, 15.466], [-5.74, 7.501, 15.476], [-4.507, 11.55, 15.399], [-7.009, 10.258, 15.362], [-5.759, 14.307, 15.43], [-8.312, 12.861, 15.471], [-10.824, 11.512, 15.405], [-9.563, 15.479, 15.15], [-0.74, 3.504, 15.457], [-1.313, 1.448, 17.408], [-0.039, 5.509, 17.36], [-2.589, 4.204, 17.409], [-1.292, 8.196, 17.4], [-3.802, 6.843, 17.406], [-2.569, 10.897, 17.431], [-5.119, 9.554, 17.407], [-7.655, 8.216, 17.414], [-6.374, 12.234, 17.413], [-8.916, 10.884, 17.437], [-7.685, 14.937, 17.403], [-10.194, 13.596, 17.402], [0.592, 7.533, 19.409], [-1.942, 6.189, 19.409], [-4.477, 4.845, 19.409], [-3.21, 8.877, 19.409], [-5.744, 7.533, 19.409], [-4.477, 11.565, 19.409], [-7.011, 10.221, 19.409], [-5.744, 14.253, 19.409], [-8.278, 12.909, 19.409], [-10.813, 11.565, 19.409], [-9.546, 15.597, 19.409], [-0.675, 3.501, 19.409], [-1.309, 1.485, 21.447], [-0.042, 5.517, 21.447], [-2.576, 4.173, 21.447], [-1.309, 8.205, 21.447], [-3.843, 6.861, 21.447], [-2.576, 10.893, 21.447], [-5.11, 9.549, 21.447], [-7.645, 8.205, 21.447], [-6.378, 12.237, 21.447], [-8.912, 10.893, 21.447], [-7.645, 14.925, 21.447], [-10.179, 13.581, 21.447]]}, "run_times": ["search of a film's placings with PET-MAD (123 atoms): 73 s on 16 vCPUs (AMD EPYC).", "r²SCAN+rVV10 relaxation of a slab, 5 runs (48 to 123 atoms): 34 to 495 s each on 16 vCPUs (AMD EPYC, Intel Xeon)."]}